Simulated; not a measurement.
{"formula": "Mn2SnV3(PO4)6", "space_group": "P1", "property": "refractive index and optical absorption", "method": {"name": "r²SCAN+U by independent particles, moved to HSE06's gap, without excitons, local fields, phonons or spin–orbit coupling", "program": "dft", "known_error": "We have no test on magnets, and in our tests on 54 other crystals with direct gaps over 1.2 eV, it missed the refractive index measured below the gap by 3% on average."}, "notes": ["HSE06 can hold up moments and open a false gap in a compound that is really a metal, as many with one d electron or a mixed valence are.", "The onsets share the error of HSE06's gap. In our tests on 44 magnetic insulators of 3d metals, HSE06 missed the measured gap, mostly an edge of absorption, by 0.7 eV on average, and was usually too wide.", "The remaining notes are on the crystal's structure and ground state.", "In our tests on oxides, the gap in r²SCAN with a U missed measured ones by 0.5 eV on average, and was about as often too wide as too narrow.", "r²SCAN+U can choose the wrong magnetic order, or give one to a crystal that really has none.", "With a U, an order of the d orbitals can distort a crystal far more than it really does."], "caution": "Some of these results are doubtful; see the notes after them.", "values": {"refractive_index_at_long_wavelengths": 1.81, "electronic_permittivity": 3.29, "refractive_index_at_589_nm": 1.66, "refractive_index_at_589_nm_by_polarisation": {"at 46° from c": 1.49, "at 44° from c": 1.64, "at 33° from b": 1.82}, "birefringence_at_long_wavelengths": 0.041, "birefringence_at_589_nm": 0.323, "abbe_number": null, "onset_of_direct_absorption_at_1_per_μm_eV": 1.69, "onset_above_band_gap_eV": 0.01, "onset_of_direct_absorption_at_10_per_μm_eV": 1.7, "direct_absorption_at_589_nm_per_μm": 0, "efficiency_of_an_ideal_solar_cell_0.5_μm_thick_by_direct_absorption_percent": 14.6}, "structure": {"cell": {"a": 8.562, "b": 8.566, "c": 8.591, "alpha": 90.28, "beta": 119.69, "gamma": 119.87}, "sites": [["Mn", "1a", 0, 0, 0], ["Mn", "1a", 0.0097, 0.4952, 0.5062], ["Sn", "1a", 0.7137, 0.6439, 0.3579], ["V", "1a", 0.2825, 0.8564, 0.1426], ["V", "1a", 0.2877, 0.359, 0.6433], ["V", "1a", 0.7107, 0.1454, 0.8568], ["P", "1a", 0.1996, 0.4553, 0.245], ["P", "1a", 0.2122, 0.9616, 0.4615], ["P", "1a", 0.4999, 0.249, 0.041], ["P", "1a", 0.5008, 0.7549, 0.9567], ["P", "1a", 0.7892, 0.5408, 0.7509], ["P", "1a", 0.7915, 0.0451, 0.5464], ["O", "1a", 0.0149, 0.2598, 0.082], ["O", "1a", 0.0372, 0.7637, 0.4494], ["O", "1a", 0.1734, 0.4414, 0.4095], ["O", "1a", 0.1791, 0.9418, 0.2673], ["O", "1a", 0.1817, 0.1129, 0.4984], ["O", "1a", 0.1839, 0.6145, 0.1841], ["O", "1a", 0.324, 0.0879, 0.0596], ["O", "1a", 0.3276, 0.5887, 0.7662], ["O", "1a", 0.3802, 0.8111, 0.9968], ["O", "1a", 0.392, 0.3176, 0.8905], ["O", "1a", 0.4113, 0.4794, 0.2967], ["O", "1a", 0.4339, 0.0027, 0.6209], ["O", "1a", 0.5674, 0.4998, 0.6776], ["O", "1a", 0.5749, 0.9997, 0.3853], ["O", "1a", 0.6198, 0.1849, 0.0008], ["O", "1a", 0.6359, 0.704, 0.1169], ["O", "1a", 0.6736, 0.9178, 0.934], ["O", "1a", 0.6862, 0.4117, 0.2386], ["O", "1a", 0.8104, 0.3811, 0.8148], ["O", "1a", 0.8216, 0.0687, 0.7411], ["O", "1a", 0.8225, 0.8859, 0.5263], ["O", "1a", 0.8251, 0.5509, 0.5886], ["O", "1a", 0.9648, 0.7348, 0.9106], ["O", "1a", 0.9749, 0.2365, 0.5643]], "relaxed_in": "r²SCAN+U (U = 1.7 eV on Mn and 1 eV on V)", "starting_structure": "a calculated one from the Materials Project"}, "ground_state": {"method": "r²SCAN+U", "program": "dft", "energy_above_hull_meV_per_atom": 9, "magnetic_order": "antiferromagnetic", "kind_of_order_is_decided_in_this_method": false}, "notes_on_the_results": {"notes": ["Every transition is moved up by 1.28 eV, which makes the least direct gap 1.69 eV, as in HSE06. That is also its band gap, to within 0.02 eV.", "The transition across r²SCAN+U's least direct gap is weak: its Kane energy 2|p|²/m is 0.01 eV, as a mean over polarisations. That is summed over the 2 transitions within about 0.03 eV of the lowest. No transition at that point up to 3.0 eV higher has a mean Kane energy of 1 eV. But absorption is strong just above that gap, so the transition across the least direct gap doesn't describe the edge.", "Up to 9 eV, the mean ε₂, smoothed by 0.1 eV, has 7 peaks, of which the lowest in energy and the most prominent are 1.5 at 1.8 eV, 1.1 at 4.2 eV, 1.1 at 5.3 eV and 1.9 at 8.5 eV.", "The mean index rises by 0.3927 from 656 to 486 nm, for an Abbe number of 1.7, which doesn't count, since the crystal absorbs at or near those wavelengths.", "Sunlight (AM1.5G) offers 22.9 mA/cm² above the band gap of 1.68 eV, of which a film 500 nm thick on a mirror, with no reflection at its front, absorbs 11.6. With only the radiative loss of a perfect absorber with that gap, a film's efficiency would be 14.6%. That is as uncertain as the absorption near the edge.", "The shift exceeds the gap that it corrects, so the strength of the absorption near the edge is uncertain. Where that absorption is strong, the index is uncertain too, even at long wavelengths. In a magnet one shift for all transitions is crude, and those within an ion's own shell, which colour many such crystals, are missing.", "The remaining notes are on the crystal's structure and ground state.", "The crystal's structure is within 0.1 Å of space group R3.", "The crystal's relaxation began in space group R3 with 36 atoms in the primitive cell, and didn't keep that symmetry.", "The magnetic order is undecided, since the lowest states are too close to rank with confidence."]}, "run_times": {"this_property": ["HSE06 single point with band energies (72 atoms, 4 k-points, bands at 6 k-points, spin-polarised): 4.5 min on 32 vCPUs (AMD EPYC).", "r²SCAN+U single point with independent-particle optics (72 atoms, 96 k-points, 505 bands, k·p interpolation between the k-points, spin-polarised): 12 min on 32 vCPUs (AMD EPYC).", "r²SCAN+U single point with independent-particle optics (72 atoms, 96 k-points, 1 k-point for the optics, 131 empty bands, spin-polarised): 25 min on 32 vCPUs (AMD EPYC).", "Together these used 22 vCPU-hours."]}}